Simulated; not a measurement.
{"formula": "NiAgSb6", "space_group": "C2/m", "property": "Mössbauer parameters", "of": {"nucleus": "121Sb"}, "method": {"name": "r²SCAN+rVV10", "program": "dft", "known_error": "In our tests its isomer shifts missed 16 measured ones by 0.5 mm/s on average, and its quadrupole couplings missed 83 measured ones of various elements, three of them Sb's, by 10% in the median."}, "notes": ["The parameters are for atoms at rest. Velocities are for the γ ray of 37.13 keV. The coupling is eQVzz, for the ground level's tabulated quadrupole moment Q of −543 mb (Stone, IAEA, INDC(NDS)-0833, 2021). A site's number counts its element's sites in the structure's order.", "The isomer shift is against InSb, from the density at the nucleus by a straight line that is fitted to the measured shifts of 16 sites. In our tests that line put InSb itself at +0.47 mm/s, and not at zero. How well it ranks similar crystals hasn't been tested.", "Spin–orbit coupling is left out, which can move the gradients at and beside Sb. In our tests it moved some heavy elements' by next to nothing, and Bi's in Bi₂Se₃ by over half.", "Where the asymmetry is near 1, the signs and Vzz's axis say little."], "values": {"sites": {"Sb1": {"isomer_shift_mm_per_s": -1.89, "quadrupole_coupling_mm_per_s": -3.21, "Vzz_1e21_V_per_m2": 7.33, "asymmetry": 0.03, "Vzz_axis": "along a"}, "Sb2": {"isomer_shift_mm_per_s": -1.83, "quadrupole_coupling_mm_per_s": 4.78, "Vzz_1e21_V_per_m2": -10.9, "asymmetry": 0.55, "Vzz_axis": "along b"}, "Sb3": {"isomer_shift_mm_per_s": -1.9, "quadrupole_coupling_mm_per_s": 3.84, "Vzz_1e21_V_per_m2": -8.76, "asymmetry": 0.96, "Vzz_axis": "at 19° to its shortest bond (to Ni)"}, "Sb4": {"isomer_shift_mm_per_s": -1.86, "quadrupole_coupling_mm_per_s": -3.9, "Vzz_1e21_V_per_m2": 8.9, "asymmetry": 0.96, "Vzz_axis": "at 83° to its shortest bond (to Ni)"}}, "mean_isomer_shift_mm_per_s": -1.87}, "structure": {"cell": {"a": 13.278, "b": 9.378, "c": 9.488, "beta": 134.38}, "sites": [["Ni", "4e", 0.25, 0.25, 0], ["Ag", "4f", 0.25, 0.25, 0.5], ["Sb", "4i", 0.1391, 0, 0.2888], ["Sb", "4i", 0.1677, 0, 0.0109], ["Sb", "8j", 0.0146, 0.3444, 0.861], ["Sb", "8j", 0.1539, 0.1552, 0.6697]], "relaxed_in": "r²SCAN+rVV10", "starting_structure": "a calculated one from the Alexandria database"}, "ground_state": {"method": "r²SCAN+rVV10", "program": "dft", "energy_above_hull_meV_per_atom": 89, "magnetic_order": "none"}, "notes_on_the_results": {"notes": ["By Löwdin's projections, Sb2's valence shell holds 1.78 s and 3.24 p electrons, of which the p orbital along the axis of Vzz holds 1.18 electrons, and the two across it 1.03 each on average; Sb3's valence shell holds 1.78 s and 3.31 p electrons, of which the p orbital along the axis of Vzz holds 1.19 electrons, and the two across it 1.06 each on average; Sb4's valence shell holds 1.78 s and 3.31 p electrons, of which the p orbital along the axis of Vzz holds 1.02 electrons, and the two across it 1.14 each on average. These counts move charge from anions to cations, so they compare only between sites with like neighbours, and to about 0.03 electron. In our tests an imbalance of under 0.2 electron followed the gradient poorly. In a few test crystals an s electron was worth about −19 mm/s of shift, and a p electron +1."]}, "run_times": {"this_property": ["r²SCAN+rVV10 single point with electric field gradients, 2 runs (16 atoms): 27 s (6×6×6 k-mesh) and 63 s (500 k-points) on 16 vCPUs (Intel Xeon).", "r²SCAN+rVV10 single point (16 atoms, 6×6×6 k-mesh): 83 s on 16 vCPUs (Intel Xeon).", "Together these used 46 vCPU-minutes."]}}